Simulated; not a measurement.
{"material": "amorphous La₀.₉Mg₀.₁O₁.₄₅ on 4H-SiC", "family": "amorphous insulators on GaN and silicon carbide", "design": {"channel": "4H-SiC", "host": "La", "guest": "Mg", "share": 0.1, "nitrogen": 0}, "what": "one periodic stack of amorphous La₀.₉Mg₀.₁O₁.₄₅ and 4H-SiC(0001), with two interfaces", "formula": "La32Mg4C120H24O64Si120", "method": "Quenched from the melt with the learned potential PET-MAD, and partly relaxed in r²SCAN with the channel's inner planes held. The barriers use this stack's line-up, HSE06 edges for the channel, and dielectric-dependent PBE0 edges for the vibrating glass. The channel is two mirrored halves, whose backs are capped with hydrogen and face each other across a gap.", "check_against_measurements": {"summary": "Barriers for holes were compared with 18 photoemission values from three groups, mostly of simple oxides on GaN. A change of insulator within one group's values was 0.63 eV off, against 1.03 eV for predicting no change, but among the metal oxides alone it was hardly better than predicting no change. Barriers for electrons failed the same check (1.6 eV off, no better than no change), and oxynitrides, the interface's own dipole and the other properties are unchecked.", "properties": {"barrier for holes": {"bar": "missed, with an error in a change of 0.63 eV, where 0.5 was allowed and predicting no change gives 1.03", "least_change_taken_as_resolved": "0.65 eV"}}, "failed": {"barrier for electrons": "an error in a change of 1.63 eV, against a bar of 0.50 and 1.60 for predicting no change"}}, "known_limit": "Against 12 measured cases on GaN and SiC, ten of this method's conduction edges were within about 0.8 eV, as often high as low. MgO's was about 3 eV too low, and that of an oxide of Al and Ti 1.5 eV too high. So a change in the barrier for electrons between insulators was no better than predicting none.", "caveats": ["By our own rule, a cell is partly crystallised if its cations' strongest Bragg peak is over half a perfect crystal's. Glassy ones have 0.15 to 0.4 of it, and some lie between.", "The hybrid's gaps of these glasses can miss those of real films by about 2 eV either way. Silica's is 9.9 eV against a measured 8.9 (Afanas'ev and Stesmans, 2000), and MgO's barriers on GaN are 2.3 eV for holes and 0.1 for electrons, against a measured 1.2 and 2.8 (Supardan and colleagues, 2019)."], "caution": "Some of these results are doubtful; see the notes after them.", "quench_ps": 13.8, "partly_crystallised": false, "strongest_bragg_peak_of_the_cations": 0.374, "barriers_ev": {"electrons": -0.219, "holes": 2.244}, "r2scan_gap_at_one_k_point_ev": 1.51, "largest_force_left_ev_angstrom": 0.076, "structure_from_learned_potential": {"lattice_angstrom": [[9.228, 5.328, 0.0], [-9.228, 5.328, 0.0], [0.0, 0.0, 46.311]], "sites_fractional": [["Si", 0.0043, 0.4987, 0.5922], ["Si", 0.1693, 0.8309, 0.5937], ["Si", 0.0009, 0.0028, 0.5942], ["Si", 0.1681, 0.334, 0.5922], ["Si", 0.3346, 0.6654, 0.5924], ["Si", 0.3371, 0.171, 0.5922], ["Si", 0.5026, 0.5009, 0.5916], ["Si", 0.6658, 0.8369, 0.5927], ["Si", 0.5017, 0.0016, 0.5919], ["Si", 0.668, 0.3372, 0.5908], ["Si", 0.8363, 0.6691, 0.5835], ["Si", 0.8333, 0.1697, 0.5926], ["C", 0.1684, 0.6668, 0.5786], ["C", 0.333, 0.0001, 0.5791], ["C", 0.167, 0.1659, 0.579], ["C", 0.3359, 0.5001, 0.5783], ["C", 0.5005, 0.8338, 0.5782], ["C", 0.502, 0.3357, 0.5774], ["C", 0.6685, 0.6701, 0.5782], ["C", 0.8345, 0.0014, 0.5794], ["C", 0.6674, 0.1695, 0.5781], ["C", 0.8372, 0.5018, 0.5776], ["C", 0.0042, 0.837, 0.5792], ["C", 0.0012, 0.3328, 0.578], ["Si", 0.1675, 0.6669, 0.5378], ["Si", 0.3333, 0.9997, 0.538], ["Si", 0.1663, 0.1665, 0.538], ["Si", 0.3332, 0.4996, 0.5376], ["Si", 0.5, 0.8336, 0.5376], ["Si", 0.4995, 0.333, 0.5371], ["Si", 0.6661, 0.6674, 0.5366], ["Si", 0.8338, 0.0009, 0.5381], ["Si", 0.6665, 0.1667, 0.5375], ["Si", 0.8341, 0.4996, 0.5364], ["Si", 0.0018, 0.8351, 0.5371], ["Si", 0.0004, 0.333, 0.5376], ["C", 0.1667, 0.5, 0.5239], ["C", 0.3333, 0.8333, 0.5239], ["C", 0.1667, 1.0, 0.5239], ["C", 0.3333, 0.3333, 0.5239], ["C", 0.5, 0.6667, 0.5239], ["C", 0.5, 0.1667, 0.5239], ["C", 0.6667, 0.5, 0.5239], ["C", 0.8333, 0.8333, 0.5239], ["C", 0.6667, 1.0, 0.5239], ["C", 0.8333, 0.3333, 0.5239], ["C", 0.0, 0.6667, 0.5239], ["C", 0.0, 0.1667, 0.5239], ["Si", 0.1667, 0.5, 0.483], ["Si", 0.3333, 0.8333, 0.483], ["Si", 0.1667, 1.0, 0.483], ["Si", 0.3333, 0.3333, 0.483], ["Si", 0.5, 0.6667, 0.483], ["Si", 0.5, 0.1667, 0.483], ["Si", 0.6667, 0.5, 0.483], ["Si", 0.8333, 0.8333, 0.483], ["Si", 0.6667, 1.0, 0.483], ["Si", 0.8333, 0.3333, 0.483], ["Si", 0.0, 0.6667, 0.483], ["Si", 0.0, 0.1667, 0.483], ["C", 0.1667, 0.6667, 0.4694], ["C", 0.3333, 0.0, 0.4694], ["C", 0.1667, 0.1667, 0.4694], ["C", 0.3333, 0.5, 0.4694], ["C", 0.5, 0.8333, 0.4694], ["C", 0.5, 0.3333, 0.4694], ["C", 0.6667, 0.6667, 0.4694], ["C", 0.8333, 0.0, 0.4694], ["C", 0.6667, 0.1667, 0.4694], ["C", 0.8333, 0.5, 0.4694], ["C", 0.0, 0.8333, 0.4694], ["C", 0.0, 0.3333, 0.4694], ["Si", 0.1667, 0.6667, 0.4286], ["Si", 0.3333, 0.0, 0.4286], ["Si", 0.1667, 0.1667, 0.4286], ["Si", 0.3333, 0.5, 0.4286], ["Si", 0.5, 0.8333, 0.4286], ["Si", 0.5, 0.3333, 0.4286], ["Si", 0.6667, 0.6667, 0.4286], ["Si", 0.8333, 0.0, 0.4286], ["Si", 0.6667, 0.1667, 0.4286], ["Si", 0.8333, 0.5, 0.4286], ["Si", 0.0, 0.8333, 0.4286], ["Si", 0.0, 0.3333, 0.4286], ["C", 1.0, 0.5, 0.4152], ["C", 0.1667, 0.8333, 0.4152], ["C", 0.0, 0.0, 0.4152], ["C", 0.1667, 0.3333, 0.4152], ["C", 0.3333, 0.6667, 0.4152], ["C", 0.3333, 0.1667, 0.4152], ["C", 0.5, 0.5, 0.4152], ["C", 0.6667, 0.8333, 0.4152], ["C", 0.5, 1.0, 0.4152], ["C", 0.6667, 0.3333, 0.4152], ["C", 0.8333, 0.6667, 0.4152], ["C", 0.8333, 0.1667, 0.4152], ["Si", 1.0, 0.5, 0.3743], ["Si", 0.1667, 0.8333, 0.3743], ["Si", 0.0, 0.0, 0.3743], ["Si", 0.1667, 0.3333, 0.3743], ["Si", 0.3333, 0.6667, 0.3743], ["Si", 0.3333, 0.1667, 0.3743], ["Si", 0.5, 0.5, 0.3743], ["Si", 0.6667, 0.8333, 0.3743], ["Si", 0.5, 1.0, 0.3743], ["Si", 0.6667, 0.3333, 0.3743], ["Si", 0.8333, 0.6667, 0.3743], ["Si", 0.8333, 0.1667, 0.3743], ["C", 0.1667, 0.6667, 0.3607], ["C", 0.3333, 0.0, 0.3607], ["C", 0.1667, 0.1667, 0.3607], ["C", 0.3333, 0.5, 0.3607], ["C", 0.5, 0.8333, 0.3607], ["C", 0.5, 0.3333, 0.3607], ["C", 0.6667, 0.6667, 0.3607], ["C", 0.8333, 0.0, 0.3607], ["C", 0.6667, 0.1667, 0.3607], ["C", 0.8333, 0.5, 0.3607], ["C", 0.0, 0.8333, 0.3607], ["C", 0.0, 0.3333, 0.3607], ["H", 0.1667, 0.6667, 0.3375], ["H", 0.3333, 0.0, 0.3375], ["H", 0.1667, 0.1667, 0.3375], ["H", 0.3333, 0.5, 0.3375], ["H", 0.5, 0.8333, 0.3375], ["H", 0.5, 0.3333, 0.3375], ["H", 0.6667, 0.6667, 0.3375], ["H", 0.8333, 0.0, 0.3375], ["H", 0.6667, 0.1667, 0.3375], ["H", 0.8333, 0.5, 0.3375], ["H", 0.0, 0.8333, 0.3375], ["H", 0.0, 0.3333, 0.3375], ["Si", 0.0019, 0.5043, 0.0021], ["Si", 0.1596, 0.8304, 0.0006], ["Si", 0.994, 0.9962, 0.9996], ["Si", 0.1665, 0.3343, 0.9988], ["Si", 0.3324, 0.6737, 0.9996], ["Si", 0.3315, 0.1652, 0.9977], ["Si", 0.4973, 0.5044, 0.9987], ["Si", 0.6633, 0.836, 0.9997], ["Si", 0.5039, 0.0024, 0.0004], ["Si", 0.6719, 0.3327, 0.9992], ["Si", 0.8297, 0.6652, 0.9993], ["Si", 0.8338, 0.1654, 0.0014], ["C", 0.1668, 0.6696, 0.0147], ["C", 0.3322, 0.9998, 0.0123], ["C", 0.1653, 0.1662, 0.012], ["C", 0.3308, 0.5022, 0.0125], ["C", 0.4991, 0.8352, 0.0142], ["C", 0.5003, 0.3344, 0.0112], ["C", 0.6642, 0.6678, 0.0128], ["C", 0.8313, 0.9988, 0.0141], ["C", 0.6682, 0.1676, 0.0143], ["C", 0.8326, 0.501, 0.0138], ["C", 0.9951, 0.8319, 0.0138], ["C", 0.0014, 0.3345, 0.0137], ["Si", 0.1671, 0.6675, 0.0549], ["Si", 0.3332, 0.0002, 0.0538], ["Si", 0.1666, 0.1666, 0.0536], ["Si", 0.3329, 0.5004, 0.0538], ["Si", 0.4999, 0.8336, 0.0545], ["Si", 0.4999, 0.3335, 0.0533], ["Si", 0.6662, 0.6669, 0.0539], ["Si", 0.8329, 0.9995, 0.0546], ["Si", 0.6669, 0.167, 0.0547], ["Si", 0.8329, 0.5003, 0.0545], ["Si", 0.9988, 0.8329, 0.0544], ["Si", 0.0008, 0.3335, 0.0545], ["C", 0.1667, 0.5, 0.0678], ["C", 0.3333, 0.8333, 0.0678], ["C", 0.1667, 1.0, 0.0678], ["C", 0.3333, 0.3333, 0.0678], ["C", 0.5, 0.6667, 0.0678], ["C", 0.5, 0.1667, 0.0678], ["C", 0.6667, 0.5, 0.0678], ["C", 0.8333, 0.8333, 0.0678], ["C", 0.6667, 1.0, 0.0678], ["C", 0.8333, 0.3333, 0.0678], ["C", 0.0, 0.6667, 0.0678], ["C", 0.0, 0.1667, 0.0678], ["Si", 0.1667, 0.5, 0.1087], ["Si", 0.3333, 0.8333, 0.1087], ["Si", 0.1667, 1.0, 0.1087], ["Si", 0.3333, 0.3333, 0.1087], ["Si", 0.5, 0.6667, 0.1087], ["Si", 0.5, 0.1667, 0.1087], ["Si", 0.6667, 0.5, 0.1087], ["Si", 0.8333, 0.8333, 0.1087], ["Si", 0.6667, 1.0, 0.1087], ["Si", 0.8333, 0.3333, 0.1087], ["Si", 0.0, 0.6667, 0.1087], ["Si", 0.0, 0.1667, 0.1087], ["C", 0.1667, 0.6667, 0.1224], ["C", 0.3333, 0.0, 0.1224], ["C", 0.1667, 0.1667, 0.1224], ["C", 0.3333, 0.5, 0.1224], ["C", 0.5, 0.8333, 0.1224], ["C", 0.5, 0.3333, 0.1224], ["C", 0.6667, 0.6667, 0.1224], ["C", 0.8333, 0.0, 0.1224], ["C", 0.6667, 0.1667, 0.1224], ["C", 0.8333, 0.5, 0.1224], ["C", 0.0, 0.8333, 0.1224], ["C", 0.0, 0.3333, 0.1224], ["Si", 0.1667, 0.6667, 0.1631], ["Si", 0.3333, 0.0, 0.1631], ["Si", 0.1667, 0.1667, 0.1631], ["Si", 0.3333, 0.5, 0.1631], ["Si", 0.5, 0.8333, 0.1631], ["Si", 0.5, 0.3333, 0.1631], ["Si", 0.6667, 0.6667, 0.1631], ["Si", 0.8333, 0.0, 0.1631], ["Si", 0.6667, 0.1667, 0.1631], ["Si", 0.8333, 0.5, 0.1631], ["Si", 0.0, 0.8333, 0.1631], ["Si", 0.0, 0.3333, 0.1631], ["C", 1.0, 0.5, 0.1766], ["C", 0.1667, 0.8333, 0.1766], ["C", 0.0, 0.0, 0.1766], ["C", 0.1667, 0.3333, 0.1766], ["C", 0.3333, 0.6667, 0.1766], ["C", 0.3333, 0.1667, 0.1766], ["C", 0.5, 0.5, 0.1766], ["C", 0.6667, 0.8333, 0.1766], ["C", 0.5, 1.0, 0.1766], ["C", 0.6667, 0.3333, 0.1766], ["C", 0.8333, 0.6667, 0.1766], ["C", 0.8333, 0.1667, 0.1766], ["Si", 1.0, 0.5, 0.2175], ["Si", 0.1667, 0.8333, 0.2175], ["Si", 0.0, 0.0, 0.2175], ["Si", 0.1667, 0.3333, 0.2175], ["Si", 0.3333, 0.6667, 0.2175], ["Si", 0.3333, 0.1667, 0.2175], ["Si", 0.5, 0.5, 0.2175], ["Si", 0.6667, 0.8333, 0.2175], ["Si", 0.5, 1.0, 0.2175], ["Si", 0.6667, 0.3333, 0.2175], ["Si", 0.8333, 0.6667, 0.2175], ["Si", 0.8333, 0.1667, 0.2175], ["C", 0.1667, 0.6667, 0.2311], ["C", 0.3333, 0.0, 0.2311], ["C", 0.1667, 0.1667, 0.2311], ["C", 0.3333, 0.5, 0.2311], ["C", 0.5, 0.8333, 0.2311], ["C", 0.5, 0.3333, 0.2311], ["C", 0.6667, 0.6667, 0.2311], ["C", 0.8333, 0.0, 0.2311], ["C", 0.6667, 0.1667, 0.2311], ["C", 0.8333, 0.5, 0.2311], ["C", 0.0, 0.8333, 0.2311], ["C", 0.0, 0.3333, 0.2311], ["H", 0.1667, 0.6667, 0.2542], ["H", 0.3333, 0.0, 0.2542], ["H", 0.1667, 0.1667, 0.2542], ["H", 0.3333, 0.5, 0.2542], ["H", 0.5, 0.8333, 0.2542], ["H", 0.5, 0.3333, 0.2542], ["H", 0.6667, 0.6667, 0.2542], ["H", 0.8333, 0.0, 0.2542], ["H", 0.6667, 0.1667, 0.2542], ["H", 0.8333, 0.5, 0.2542], ["H", 0.0, 0.8333, 0.2542], ["H", 0.0, 0.3333, 0.2542], ["O", 0.4926, 0.8519, 0.7347], ["O", 0.1663, 0.1862, 0.6848], ["La", 0.5037, 0.8743, 0.7881], ["O", 0.0105, 0.5098, 0.967], ["La", 0.7738, 0.8056, 0.9299], ["O", 0.5056, 0.1595, 0.9131], ["O", 0.8242, 0.6583, 0.9637], ["O", 0.7338, 0.2246, 0.8484], ["O", 0.006, 0.1958, 0.7408], ["O", 0.5066, 0.0032, 0.6269], ["O", 0.3356, 0.3269, 0.9031], ["O", 0.0052, 0.2099, 0.8428], ["O", 0.8192, 0.8392, 0.7211], ["O", 0.0377, 0.8652, 0.802], ["La", 0.7635, 0.0282, 0.7325], ["O", 0.432, 0.0224, 0.6824], ["O", 0.2281, 0.0797, 0.7452], ["O", 0.8112, 0.7959, 0.847], ["La", 0.6509, 0.2026, 0.6622], ["O", 0.5343, 0.6649, 0.6872], ["La", 0.4658, 0.823, 0.6611], ["O", 0.2149, 0.5289, 0.7758], ["O", 0.6595, 0.8442, 0.9646], ["La", 0.0233, 0.8416, 0.7378], ["O", 0.9995, 0.9931, 0.6296], ["Mg", 0.1933, 0.2264, 0.7265], ["La", 0.2235, 0.0214, 0.661], ["O", 0.241, 0.0647, 0.8491], ["O", 0.5487, 0.3886, 0.6838], ["O", 0.5342, 0.6859, 0.8995], ["La", 0.6961, 0.1151, 0.927], ["La", 0.2644, 0.058, 0.7965], ["O", 0.474, 0.0492, 0.8146], ["O", 0.3328, 0.6917, 0.9647], ["Mg", 0.3658, 0.4648, 0.7762], ["O", 0.5363, 0.3702, 0.838], ["La", 0.1353, 0.1229, 0.9292], ["O", 0.3366, 0.6613, 0.6273], ["O", 0.9812, 0.9861, 0.9643], ["O", 0.8659, 0.6306, 0.7642], ["La", 0.3266, 0.9149, 0.9348], ["La", 0.4943, 0.1486, 0.8638], ["O", 0.5229, 0.5126, 0.6263], ["La", 0.5524, 0.3767, 0.9335], ["La", 0.9754, 0.4041, 0.8614], ["O", 0.9208, 0.3975, 0.8047], ["La", 0.0698, 0.6429, 0.7925], ["O", 0.253, 0.2855, 0.799], ["O", 0.1605, 0.3341, 0.9622], ["O", 0.5602, 0.631, 0.7709], ["O", 0.776, 0.987, 0.7876], ["La", 0.9754, 0.6259, 0.9295], ["O", 0.8271, 0.1724, 0.6275], ["La", 0.6759, 0.2852, 0.801], ["O", 0.0767, 0.8939, 0.9089], ["Mg", 0.9897, 0.3423, 0.9499], ["O", 0.755, 0.5791, 0.9009], ["La", 0.0259, 0.6093, 0.6684], ["Mg", 0.6647, 0.4973, 0.6504], ["O", 0.9226, 0.3626, 0.9119], ["O", 0.8689, 0.3699, 0.6829], ["O", 0.2346, 0.4911, 0.8668], ["O", 0.3263, 0.1596, 0.9617], ["O", 0.519, 0.0095, 0.9652], ["O", 0.1597, 0.824, 0.629], ["O", 0.6243, 0.1407, 0.7598], ["La", 0.3551, 0.4274, 0.6643], ["O", 0.6571, 0.8298, 0.6278], ["O", 0.1029, 0.6697, 0.8437], ["O", 0.1542, 0.8111, 0.7034], ["O", 0.828, 0.6577, 0.6686], ["O", 0.7412, 0.0339, 0.6827], ["La", 0.0417, 0.8446, 0.8593], ["O", 0.3485, 0.1853, 0.6272], ["La", 0.409, 0.0205, 0.7305], ["La", 0.6107, 0.5891, 0.8645], ["O", 0.1409, 0.8169, 0.9655], ["O", 0.8465, 0.0221, 0.9029], ["O", 0.1979, 0.5209, 0.6842], ["O", 0.489, 0.5119, 0.9631], ["La", 0.9963, 0.2661, 0.6647], ["O", 0.6869, 0.3273, 0.9641], ["O", 0.5419, 0.9639, 0.8814], ["O", 0.6798, 0.3603, 0.6254], ["O", 0.5442, 0.7745, 0.8313], ["La", 0.2541, 0.2971, 0.8523], ["O", 0.2243, 0.6998, 0.908], ["O", 0.8437, 0.1678, 0.9661], ["O", 0.1702, 0.3344, 0.6272], ["La", 0.6228, 0.5669, 0.721], ["La", 0.331, 0.5501, 0.9278], ["La", 0.0185, 0.2529, 0.7892], ["O", 0.3558, 0.4278, 0.7326], ["La", 0.3526, 0.7379, 0.8637], ["O", 0.2685, 0.8503, 0.7701], ["La", 0.2978, 0.6146, 0.7278], ["La", 0.7535, 1.0, 0.8558], ["O", 0.9986, 0.4901, 0.6266], ["La", 0.8108, 0.8624, 0.6656], ["La", 0.7751, 0.7685, 0.7949]]}, "structure_after_r2scan": {"lattice_angstrom": [[9.228, 5.328, 0.0], [-9.228, 5.328, 0.0], [0.0, 0.0, 46.311]], "sites_fractional": [["Si", 0.0027, 0.4965, 0.5919], ["Si", 0.166, 0.8279, 0.5932], ["Si", 1.0, 0.0011, 0.5932], ["Si", 0.1653, 0.3316, 0.592], ["Si", 0.3329, 0.6639, 0.5928], ["Si", 0.3357, 0.17, 0.5924], ["Si", 0.4998, 0.4993, 0.5915], ["Si", 0.6654, 0.8351, 0.5929], ["Si", 0.4998, 0.0002, 0.5922], ["Si", 0.6668, 0.3372, 0.5908], ["Si", 0.8349, 0.6674, 0.5835], ["Si", 0.8307, 0.1674, 0.5925], ["C", 0.1672, 0.665, 0.5785], ["C", 0.3312, 0.9988, 0.5793], ["C", 0.1665, 0.1653, 0.5787], ["C", 0.3334, 0.4988, 0.5784], ["C", 0.4996, 0.8327, 0.5786], ["C", 0.5003, 0.3346, 0.5775], ["C", 0.667, 0.6682, 0.5783], ["C", 0.833, 1.0, 0.5793], ["C", 0.6656, 0.1687, 0.5783], ["C", 0.8365, 0.5009, 0.5774], ["C", 0.0022, 0.835, 0.5786], ["C", 0.999, 0.3307, 0.5779], ["Si", 0.1675, 0.6665, 0.5378], ["Si", 0.333, 0.9995, 0.5382], ["Si", 0.1663, 0.1665, 0.5379], ["Si", 0.3328, 0.4993, 0.5377], ["Si", 0.4999, 0.8335, 0.5379], ["Si", 0.499, 0.3326, 0.5373], ["Si", 0.666, 0.667, 0.5366], ["Si", 0.8333, 0.0006, 0.5381], ["Si", 0.666, 0.1666, 0.5377], ["Si", 0.8341, 0.4996, 0.5364], ["Si", 0.0013, 0.8344, 0.5368], ["Si", 0.0001, 0.3326, 0.5376], ["C", 0.1667, 0.5, 0.5239], ["C", 0.3333, 0.8333, 0.5239], ["C", 0.1667, 1.0, 0.5239], ["C", 0.3333, 0.3333, 0.5239], ["C", 0.5, 0.6667, 0.5239], ["C", 0.5, 0.1667, 0.5239], ["C", 0.6667, 0.5, 0.5239], ["C", 0.8333, 0.8333, 0.5239], ["C", 0.6667, 1.0, 0.5239], ["C", 0.8333, 0.3333, 0.5239], ["C", 0.0, 0.6667, 0.5239], ["C", 0.0, 0.1667, 0.5239], ["Si", 0.1667, 0.5, 0.483], ["Si", 0.3333, 0.8333, 0.483], ["Si", 0.1667, 1.0, 0.483], ["Si", 0.3333, 0.3333, 0.483], ["Si", 0.5, 0.6667, 0.483], ["Si", 0.5, 0.1667, 0.483], ["Si", 0.6667, 0.5, 0.483], ["Si", 0.8333, 0.8333, 0.483], ["Si", 0.6667, 1.0, 0.483], ["Si", 0.8333, 0.3333, 0.483], ["Si", 0.0, 0.6667, 0.483], ["Si", 0.0, 0.1667, 0.483], ["C", 0.1667, 0.6667, 0.4694], ["C", 0.3333, 0.0, 0.4694], ["C", 0.1667, 0.1667, 0.4694], ["C", 0.3333, 0.5, 0.4694], ["C", 0.5, 0.8333, 0.4694], ["C", 0.5, 0.3333, 0.4694], ["C", 0.6667, 0.6667, 0.4694], ["C", 0.8333, 0.0, 0.4694], ["C", 0.6667, 0.1667, 0.4694], ["C", 0.8333, 0.5, 0.4694], ["C", 0.0, 0.8333, 0.4694], ["C", 0.0, 0.3333, 0.4694], ["Si", 0.1667, 0.6667, 0.4286], ["Si", 0.3333, 0.0, 0.4286], ["Si", 0.1667, 0.1667, 0.4286], ["Si", 0.3333, 0.5, 0.4286], ["Si", 0.5, 0.8333, 0.4286], ["Si", 0.5, 0.3333, 0.4286], ["Si", 0.6667, 0.6667, 0.4286], ["Si", 0.8333, 0.0, 0.4286], ["Si", 0.6667, 0.1667, 0.4286], ["Si", 0.8333, 0.5, 0.4286], ["Si", 0.0, 0.8333, 0.4286], ["Si", 0.0, 0.3333, 0.4286], ["C", 1.0, 0.5, 0.4152], ["C", 0.1667, 0.8333, 0.4152], ["C", 0.0, 0.0, 0.4152], ["C", 0.1667, 0.3333, 0.4152], ["C", 0.3333, 0.6667, 0.4152], ["C", 0.3333, 0.1667, 0.4152], ["C", 0.5, 0.5, 0.4152], ["C", 0.6667, 0.8333, 0.4152], ["C", 0.5, 1.0, 0.4152], ["C", 0.6667, 0.3333, 0.4152], ["C", 0.8333, 0.6667, 0.4152], ["C", 0.8333, 0.1667, 0.4152], ["Si", 1.0, 0.5, 0.3743], ["Si", 0.1667, 0.8333, 0.3743], ["Si", 0.0, 0.0, 0.3743], ["Si", 0.1667, 0.3333, 0.3743], ["Si", 0.3333, 0.6667, 0.3743], ["Si", 0.3333, 0.1667, 0.3743], ["Si", 0.5, 0.5, 0.3743], ["Si", 0.6667, 0.8333, 0.3743], ["Si", 0.5, 1.0, 0.3743], ["Si", 0.6667, 0.3333, 0.3743], ["Si", 0.8333, 0.6667, 0.3743], ["Si", 0.8333, 0.1667, 0.3743], ["C", 0.1667, 0.6667, 0.3607], ["C", 0.3333, 0.0, 0.3607], ["C", 0.1667, 0.1667, 0.3607], ["C", 0.3333, 0.5, 0.3607], ["C", 0.5, 0.8333, 0.3607], ["C", 0.5, 0.3333, 0.3607], ["C", 0.6667, 0.6667, 0.3607], ["C", 0.8333, 0.0, 0.3607], ["C", 0.6667, 0.1667, 0.3607], ["C", 0.8333, 0.5, 0.3607], ["C", 0.0, 0.8333, 0.3607], ["C", 0.0, 0.3333, 0.3607], ["H", 0.1667, 0.6667, 0.3375], ["H", 0.3333, 0.0, 0.3375], ["H", 0.1667, 0.1667, 0.3375], ["H", 0.3333, 0.5, 0.3375], ["H", 0.5, 0.8333, 0.3375], ["H", 0.5, 0.3333, 0.3375], ["H", 0.6667, 0.6667, 0.3375], ["H", 0.8333, 0.0, 0.3375], ["H", 0.6667, 0.1667, 0.3375], ["H", 0.8333, 0.5, 0.3375], ["H", 0.0, 0.8333, 0.3375], ["H", 0.0, 0.3333, 0.3375], ["Si", 0.0026, 0.5029, 0.002], ["Si", 0.1619, 0.832, 1.0], ["Si", 0.9926, 0.9948, 0.0001], ["Si", 0.1662, 0.3307, 0.9991], ["Si", 0.3331, 0.6702, 0.9994], ["Si", 0.3334, 0.1651, 0.9992], ["Si", 0.4984, 0.5028, 0.9985], ["Si", 0.6636, 0.8354, 0.9998], ["Si", 0.5027, 0.0004, 0.001], ["Si", 0.6724, 0.3318, 0.9997], ["Si", 0.8309, 0.6642, 0.9995], ["Si", 0.8318, 0.1633, 0.0021], ["C", 0.1678, 0.6693, 0.0141], ["C", 0.3325, 0.9991, 0.0129], ["C", 0.165, 0.164, 0.0124], ["C", 0.3312, 0.4998, 0.0124], ["C", 0.4985, 0.8326, 0.0142], ["C", 0.5017, 0.3345, 0.0117], ["C", 0.6651, 0.6671, 0.0126], ["C", 0.8308, 0.9978, 0.0146], ["C", 0.6671, 0.1662, 0.0146], ["C", 0.8339, 0.5003, 0.0138], ["C", 0.9964, 0.8311, 0.0136], ["C", 0.0012, 0.3329, 0.0137], ["Si", 0.1673, 0.6676, 0.0545], ["Si", 0.3329, 0.9996, 0.054], ["Si", 0.1663, 0.1662, 0.0538], ["Si", 0.3328, 0.4999, 0.0538], ["Si", 0.4996, 0.8329, 0.0545], ["Si", 0.5005, 0.3337, 0.0535], ["Si", 0.6663, 0.6667, 0.0538], ["Si", 0.8326, 0.9991, 0.0547], ["Si", 0.6666, 0.1666, 0.0548], ["Si", 0.8332, 0.5002, 0.0544], ["Si", 0.9991, 0.8326, 0.0542], ["Si", 0.0006, 0.3332, 0.0545], ["C", 0.1667, 0.5, 0.0678], ["C", 0.3333, 0.8333, 0.0678], ["C", 0.1667, 1.0, 0.0678], ["C", 0.3333, 0.3333, 0.0678], ["C", 0.5, 0.6667, 0.0678], ["C", 0.5, 0.1667, 0.0678], ["C", 0.6667, 0.5, 0.0678], ["C", 0.8333, 0.8333, 0.0678], ["C", 0.6667, 1.0, 0.0678], ["C", 0.8333, 0.3333, 0.0678], ["C", 0.0, 0.6667, 0.0678], ["C", 0.0, 0.1667, 0.0678], ["Si", 0.1667, 0.5, 0.1087], ["Si", 0.3333, 0.8333, 0.1087], ["Si", 0.1667, 1.0, 0.1087], ["Si", 0.3333, 0.3333, 0.1087], ["Si", 0.5, 0.6667, 0.1087], ["Si", 0.5, 0.1667, 0.1087], ["Si", 0.6667, 0.5, 0.1087], ["Si", 0.8333, 0.8333, 0.1087], ["Si", 0.6667, 1.0, 0.1087], ["Si", 0.8333, 0.3333, 0.1087], ["Si", 0.0, 0.6667, 0.1087], ["Si", 0.0, 0.1667, 0.1087], ["C", 0.1667, 0.6667, 0.1224], ["C", 0.3333, 0.0, 0.1224], ["C", 0.1667, 0.1667, 0.1224], ["C", 0.3333, 0.5, 0.1224], ["C", 0.5, 0.8333, 0.1224], ["C", 0.5, 0.3333, 0.1224], ["C", 0.6667, 0.6667, 0.1224], ["C", 0.8333, 0.0, 0.1224], ["C", 0.6667, 0.1667, 0.1224], ["C", 0.8333, 0.5, 0.1224], ["C", 0.0, 0.8333, 0.1224], ["C", 0.0, 0.3333, 0.1224], ["Si", 0.1667, 0.6667, 0.1631], ["Si", 0.3333, 0.0, 0.1631], ["Si", 0.1667, 0.1667, 0.1631], ["Si", 0.3333, 0.5, 0.1631], ["Si", 0.5, 0.8333, 0.1631], ["Si", 0.5, 0.3333, 0.1631], ["Si", 0.6667, 0.6667, 0.1631], ["Si", 0.8333, 0.0, 0.1631], ["Si", 0.6667, 0.1667, 0.1631], ["Si", 0.8333, 0.5, 0.1631], ["Si", 0.0, 0.8333, 0.1631], ["Si", 0.0, 0.3333, 0.1631], ["C", 1.0, 0.5, 0.1766], ["C", 0.1667, 0.8333, 0.1766], ["C", 0.0, 0.0, 0.1766], ["C", 0.1667, 0.3333, 0.1766], ["C", 0.3333, 0.6667, 0.1766], ["C", 0.3333, 0.1667, 0.1766], ["C", 0.5, 0.5, 0.1766], ["C", 0.6667, 0.8333, 0.1766], ["C", 0.5, 1.0, 0.1766], ["C", 0.6667, 0.3333, 0.1766], ["C", 0.8333, 0.6667, 0.1766], ["C", 0.8333, 0.1667, 0.1766], ["Si", 1.0, 0.5, 0.2175], ["Si", 0.1667, 0.8333, 0.2175], ["Si", 0.0, 0.0, 0.2175], ["Si", 0.1667, 0.3333, 0.2175], ["Si", 0.3333, 0.6667, 0.2175], ["Si", 0.3333, 0.1667, 0.2175], ["Si", 0.5, 0.5, 0.2175], ["Si", 0.6667, 0.8333, 0.2175], ["Si", 0.5, 1.0, 0.2175], ["Si", 0.6667, 0.3333, 0.2175], ["Si", 0.8333, 0.6667, 0.2175], ["Si", 0.8333, 0.1667, 0.2175], ["C", 0.1667, 0.6667, 0.2311], ["C", 0.3333, 0.0, 0.2311], ["C", 0.1667, 0.1667, 0.2311], ["C", 0.3333, 0.5, 0.2311], ["C", 0.5, 0.8333, 0.2311], ["C", 0.5, 0.3333, 0.2311], ["C", 0.6667, 0.6667, 0.2311], ["C", 0.8333, 0.0, 0.2311], ["C", 0.6667, 0.1667, 0.2311], ["C", 0.8333, 0.5, 0.2311], ["C", 0.0, 0.8333, 0.2311], ["C", 0.0, 0.3333, 0.2311], ["H", 0.1667, 0.6667, 0.2542], ["H", 0.3333, 0.0, 0.2542], ["H", 0.1667, 0.1667, 0.2542], ["H", 0.3333, 0.5, 0.2542], ["H", 0.5, 0.8333, 0.2542], ["H", 0.5, 0.3333, 0.2542], ["H", 0.6667, 0.6667, 0.2542], ["H", 0.8333, 0.0, 0.2542], ["H", 0.6667, 0.1667, 0.2542], ["H", 0.8333, 0.5, 0.2542], ["H", 0.0, 0.8333, 0.2542], ["H", 0.0, 0.3333, 0.2542], ["O", 0.4667, 0.8306, 0.733], ["O", 0.1328, 0.1545, 0.6847], ["La", 0.4686, 0.832, 0.7872], ["O", 0.0124, 0.5051, 0.9667], ["La", 0.7539, 0.7816, 0.9299], ["O", 0.4907, 0.1344, 0.9146], ["O", 0.8264, 0.6555, 0.9639], ["O", 0.7057, 0.1865, 0.8518], ["O", 0.9791, 0.1707, 0.7417], ["O", 0.5016, 0.0009, 0.6273], ["O", 0.3244, 0.3001, 0.9026], ["O", 0.9783, 0.1742, 0.8431], ["O", 0.7929, 0.8246, 0.7213], ["O", 0.0094, 0.8369, 0.802], ["La", 0.7347, 0.011, 0.7325], ["O", 0.4201, 0.0146, 0.6824], ["O", 0.1966, 0.0519, 0.7466], ["O", 0.7787, 0.7557, 0.8457], ["La", 0.6349, 0.2017, 0.6619], ["O", 0.4941, 0.6364, 0.6899], ["La", 0.4669, 0.8202, 0.6615], ["O", 0.1898, 0.5054, 0.7763], ["O", 0.6603, 0.8451, 0.9647], ["La", 0.9956, 0.8215, 0.7368], ["O", 0.0003, 0.9898, 0.6285], ["Mg", 0.1648, 0.1987, 0.7265], ["La", 0.2142, 0.0106, 0.6596], ["O", 0.212, 0.0274, 0.8504], ["O", 0.5433, 0.3845, 0.6826], ["O", 0.5214, 0.6524, 0.9005], ["La", 0.6948, 0.1034, 0.9278], ["La", 0.2392, 0.0222, 0.7975], ["O", 0.4437, 0.0005, 0.8175], ["O", 0.3338, 0.6807, 0.964], ["Mg", 0.3383, 0.4377, 0.7766], ["O", 0.5123, 0.3285, 0.8368], ["La", 0.1428, 0.0864, 0.9316], ["O", 0.3331, 0.6591, 0.6278], ["O", 0.9758, 0.9832, 0.9648], ["O", 0.8318, 0.6089, 0.7626], ["La", 0.3347, 0.877, 0.9342], ["La", 0.4639, 0.1131, 0.866], ["O", 0.5151, 0.5102, 0.6264], ["La", 0.5425, 0.3567, 0.9342], ["La", 0.9505, 0.3694, 0.8621], ["O", 0.8898, 0.3623, 0.8053], ["La", 0.0344, 0.6066, 0.791], ["O", 0.2297, 0.2584, 0.8], ["O", 0.1588, 0.3252, 0.9625], ["O", 0.5265, 0.6169, 0.7702], ["O", 0.7458, 0.9626, 0.7881], ["La", 0.961, 0.6069, 0.9292], ["O", 0.8204, 0.1663, 0.6275], ["La", 0.6426, 0.2412, 0.8033], ["O", 0.0386, 0.8549, 0.9082], ["Mg", 0.9871, 0.3321, 0.9506], ["O", 0.7394, 0.5496, 0.8996], ["La", 0.017, 0.6038, 0.6673], ["Mg", 0.6623, 0.5032, 0.6499], ["O", 0.9104, 0.341, 0.9126], ["O", 0.8536, 0.3656, 0.6827], ["O", 0.2104, 0.4555, 0.8671], ["O", 0.3317, 0.1632, 0.9634], ["O", 0.515, 0.0043, 0.966], ["O", 0.1508, 0.8159, 0.6285], ["O", 0.5825, 0.109, 0.761], ["La", 0.3441, 0.4122, 0.6631], ["O", 0.6595, 0.826, 0.6283], ["O", 0.0702, 0.6329, 0.8424], ["O", 0.1377, 0.8016, 0.7029], ["O", 0.8262, 0.6652, 0.6679], ["O", 0.7205, 0.0198, 0.6826], ["La", 0.007, 0.8068, 0.8589], ["O", 0.3457, 0.1841, 0.6277], ["La", 0.3759, 0.9912, 0.7299], ["La", 0.5832, 0.55, 0.8646], ["O", 0.1511, 0.8281, 0.9644], ["O", 0.8064, 0.9886, 0.9014], ["O", 0.1736, 0.4986, 0.684], ["O", 0.4918, 0.5074, 0.9627], ["La", 0.9842, 0.2642, 0.6643], ["O", 0.6887, 0.3278, 0.9645], ["O", 0.4949, 0.9181, 0.883], ["O", 0.679, 0.365, 0.6254], ["O", 0.5119, 0.7352, 0.8313], ["La", 0.2251, 0.2596, 0.8526], ["O", 0.2017, 0.6611, 0.9078], ["O", 0.8374, 0.1627, 0.9669], ["O", 0.163, 0.3283, 0.6271], ["La", 0.6046, 0.5541, 0.7211], ["La", 0.3145, 0.5192, 0.9274], ["La", 0.9941, 0.222, 0.79], ["O", 0.3332, 0.3961, 0.7334], ["La", 0.318, 0.7015, 0.8616], ["O", 0.2385, 0.8178, 0.7708], ["La", 0.2825, 0.5868, 0.7267], ["La", 0.7154, 0.962, 0.8557], ["O", 0.995, 0.4838, 0.6264], ["La", 0.8228, 0.8774, 0.6649], ["La", 0.7468, 0.7438, 0.7943]]}, "definitions": "The barrier for holes is the channel's valence edge less the insulator's, and that for electrons is the insulator's conduction edge less the channel's. By our own rule, the glass's valence edge passes over one filled level for every 20 anions, which in oxides usually puts it 0.2 to 0.7 eV under the highest, and with nitrogen can put it further. Its conduction edge passes over up to as many empty levels that are spread over fewer than ten atoms.", "notes_on_the_results": {"caveats": ["Half or more of this design's stacks partly crystallised, so its mean barriers aren't those of a wholly amorphous insulator."]}, "run_times": ["r²SCAN and HSE06 on the channel's crystal (8 atoms): 8 s on 16 vCPUs (Intel Xeon).", "melt, quench and vibrations of the glass with PET-MAD, 6 runs (93 atoms): 1,306 to 1,490 s each on 4 vCPUs (AMD EPYC, Intel Xeon).", "r²SCAN relaxation of the glass in the DFT code, 6 runs (93 atoms): 139 to 777 s each on 16 vCPUs (AMD EPYC).", "levels of the glass in the DFT code, once with HSE06 and twice with dielectric-dependent PBE0, 6 runs (93 atoms): 249 to 1,548 s each on 16 vCPUs (AMD EPYC, Intel Xeon).", "melt and quench of the insulator on the channel with PET-MAD, 10 runs (268 atoms): 1,002 to 2,963 s each on 16 vCPUs (AMD EPYC).", "r²SCAN relaxation of the stack in the DFT code, 10 runs (364 atoms): 215 to 631 s each on 16 vCPUs (AMD EPYC, Intel Xeon)."]}